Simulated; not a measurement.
{"formula": "Mn3S4", "space_group": "P-1", "property": "orbital make-up of the electronic states", "method": {"name": "r²SCAN, with Löwdin's projections of the states", "program": "our DFT code", "known_error": "In our tests on 61 crystals, our DFT code and VASP agreed within 0.05 eV on a centre and 1 point on a share nine times in ten, but another choice of orbitals often changes a share by 10 to 60% of itself, and typically moves a centre by 0.1 eV, or by 0.3 for an early metal's d and 0.7 for a metal's p."}, "notes": ["Our DFT code projects the states on free atoms' orbitals, made orthogonal by Löwdin's method, and our own script averages over energy, so counts and shares are approximate.", "A shell's centre is the mean energy of the middle 80% of its filled states, over all its element's atoms, and its marks are the means around their 10% and 90% points. Its count includes its share of the bonds, so a formally empty shell has one too.", "Energies are from the valence-band top, and states are counted down to −12 eV, or −17 for S 3p. A shell may have gaps between its marks, so its centre is a mean and needn't be a level. Weight in a distant band can pull a mark far out, and the centre too.", "The shares of the highest filled and the lowest empty state are means over any states that are degenerate with them. Those within 0.3 eV can differ, since a flatter band nearby can outweigh that state.", "The rest of the states lies in shells that aren't named, such as most elements' outer s, or in no orbital, as between the atoms. Most metals' empty p shells aren't projected on, so their neighbours' counts and shares take in part of that weight.", "The remaining notes are on the crystal's structure and ground state.", "r²SCAN can choose the wrong magnetic order, or give one to a crystal that really has none."], "caution": "The crystal's structure or ground state is in some doubt; see the notes after the results.", "values": {"filled_shells": {"Mn 3d": {"electrons_per_atom": 5.3, "centre_eV": -3.24, "lower_mark_eV": -4.9, "upper_mark_eV": -1.3}, "S 3p": {"electrons_per_atom": 4.9, "centre_eV": -3.37, "lower_mark_eV": -5.5, "upper_mark_eV": -1.1}}, "shares_within_0.3_eV_of_the_valence_band_top_percent": {"S 3p": 56, "Mn 3d": 39, "the rest": 4}, "shares_within_0.3_eV_of_the_conduction_band_bottom_percent": {"Mn 3d": 46, "S 3p": 46, "the rest": 7}, "shares_of_the_highest_filled_state_percent": {"S 3p": 61, "Mn 3d": 36, "the rest": 3}, "shares_of_the_lowest_empty_state_percent": {"Mn 3d": 47, "S 3p": 45, "the rest": 8}}, "structure": {"cell": {"a": 3.691, "b": 6.065, "c": 6.495, "alpha": 64.99, "beta": 76.34, "gamma": 83.9}, "sites": [["Mn", "1a", 0, 0, 0], ["Mn", "2i", 0.3117, 0.2893, 0.4636], ["S", "2i", 0.1131, 0.4489, 0.7448], ["S", "2i", 0.3915, 0.0335, 0.2641]], "relaxed_in": "r²SCAN", "starting_structure": "a calculated one from the Alexandria database"}, "ground_state": {"method": "r²SCAN", "program": "our DFT code", "energy_above_hull_meV_per_atom": 21, "magnetic_order": "antiferromagnetic"}, "notes_on_the_results": {"notes": ["The remaining notes are on the crystal's structure and ground state.", "The crystal's relaxation began in space group C2/m with 7 atoms in the primitive cell, and didn't keep that symmetry.", "Against the structure on which the magnetic orders were first compared, the lowest one's relaxation strains the crystal by up to 8.9% and shifts atoms by up to 0.16 Å.", "Calculated moments can open a gap as narrow as this crystal's in one that is really a metal, as r²SCAN's do in TaSe₂, though a real gap may also be wider."]}, "run_times": {"this_property": ["Our DFT code, r²SCAN single point with density of states (14 atoms, 150 k-points, 800-point k-mesh for the density of states, spin-polarised): 58 s on 16 vCPUs (AMD EPYC)."]}}